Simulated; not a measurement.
{"formula": "Ag3OF2", "space_group": "C2/m", "property": "magnetic ground state among collinear orders", "method": {"name": "r²SCAN", "program": "dft", "known_error": "On insulators without a U in our tests, it told rightly whether a magnet has a net moment or is an antiferromagnet in 124 of 135, missed measured ordered moments by 0.4 μB on average, and gave an order to 9 of 22 that really have none. Its competing phases and elements may have used any of our builds. Put on one zero, their energies agreed within 0.13 meV per atom in nine of ten, but about one magnetic run in fifty ended in another state."}, "notes": ["The moments are spins alone, and a site's is that within a sphere whose radius is about 0.4 of its atom's shortest bond.", "A label such as Ag3 counts that element's sites, in the structure's order."], "caution": "Some of these results are doubtful; see the notes after them.", "structure": {"cell": {"a": 5.909, "b": 10.424, "c": 5.937, "beta": 112.17}, "sites": [["Ag", "2a", 0, 0, 0], ["Ag", "2d", 0, 0.5, 0.5], ["Ag", "4g", 0, 0.3498, 0], ["Ag", "4h", 0, 0.1422, 0.5], ["O", "4i", 0.3057, 0, 0.7489], ["F", "8j", 0.2134, 0.1929, 0.2371]], "relaxed_in": "r²SCAN", "starting_structure": "a calculated one from the Alexandria database"}, "values": {"magnetic_order": "antiferromagnetic", "kind_of_order_is_decided_in_this_method": true, "net_moment_μB_per_formula_unit": 0.0, "site_moments_μB": {"Ag3": [0.34, -0.34], "O": [0.33, -0.33], "F": [0.05, -0.05]}, "list_of_orders_from_another_structure_or_filling": [{"order": "spins opposed in none of the Ag–O pairs at 2.24 Å, none of the O–O pairs at 3.28 Å, half of the Ag–Ag pairs at 3.65 Å, none at 4.47 Å and all at 4.93 Å (0.1 μB on Ag and 0.2 μB on O)", "energy_meV_per_magnetic_atom": -0.3}, {"order": "parallel spins (0.1 μB on Ag and 0.2 μB on O)", "energy_meV_per_magnetic_atom": 0}, {"order": "spins opposed in none of the Ag–O pairs at 2.24 Å, none of the O–O pairs at 3.28 Å, all of the Ag–Ag pairs at 3.65 Å, none at 4.47 Å and none at 4.93 Å (0.1 μB on Ag and 0.2 μB on O)", "energy_meV_per_magnetic_atom": 3.1}, {"order": "the ground state's order (spins opposed in none of the Ag–O pairs at 2.24 Å, half of the O–O pairs at 3.28 Å and all of the Ag–Ag pairs at 3.65 Å)", "energy_meV_per_magnetic_atom": 6.2}]}, "ground_state": {"method": "r²SCAN", "program": "dft", "energy_above_hull_meV_per_atom": 44}, "notes_on_the_results": {"notes": ["By their coarse meshes of k-points, the list's energies can be several meV off.", "The runs in the list of orders had another structure, spin state or filling of the orbitals than the ground state, so their energies don't measure the coupling of its spins.", "The crystal's relaxation began in space group Immm with 6 atoms in the primitive cell, and didn't keep that symmetry.", "Spins are parallel out to 3.13 Å, and opposed in all of the Ag3–Ag3 pairs at 3.61 Å.", "This is the lowest state found from 14 collinear starts. The list's distances and energies, per magnetic atom, are from rougher runs with fewer k-points, on the structure to which parallel spins first relaxed. With the two compared states relaxed and with the full k-points, this state lies 10.1 meV per magnetic atom below parallel spins. The order that is lowest in the list ends 60 meV per magnetic atom above this one. It seems to lack the change of structure that this one has. So that difference may be no coupling of the spins, and the pattern of the opposed spins is in doubt. The list leaves out further states, from +7.0 up. The atoms that count as magnetic here are 1/3 of the Ag.", "This order ends lower than in the list, after a relaxation that shifts atoms by up to 0.33 Å.", "Parallel spins gain 50 meV per magnetic atom when they are relaxed from this order's own structure. The comparison of the orders is with that state, on a finer k-mesh than the other final runs', on whose own mesh it lies 10.1 meV per magnetic atom above this one.", "Without a U, the gap in r²SCAN of a compound with moments on an open d shell can be several times too narrow."]}}